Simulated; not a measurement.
{"formula": "Ba3ZnTe2O9", "space_group": "P-3m1", "property": "plasma frequency and Fermi velocity", "method": {"name": "r²SCAN", "program": "The DFT code and BoltzTraP2 26.3.1", "known_error": "In our tests on 28 metals, its plasma frequencies missed the measured ones by 13% in the median and were mostly too high, most of all in the magnets Fe and FeSn, at 1.7 and 2.6 times the measured."}, "caution": "Some of these results are doubtful; see the notes after them.", "structure": {"cell": {"a": 5.879, "c": 7.202}, "sites": [["Ba", "1a", 0, 0, 0], ["Ba", "2d", "1/3", "2/3", 0.3355], ["Zn", "1b", 0, 0, 0.5], ["Te", "2d", "1/3", "2/3", 0.8209], ["O", "3e", 0.5, 0, 0], ["O", "6i", 0.1727, 0.8273, 0.6693]], "relaxed_in": "r²SCAN", "starting_structure": "a calculated one from the Alexandria database"}, "values": {"plasma_frequency_eV": null, "rms_fermi_velocity_1e5_m_per_s": null, "resistivity_times_mean_free_path_1e-16_ohm_m2": null}, "ground_state": {"method": "r²SCAN", "program": "dft", "energy_above_hull_meV_per_atom": 88, "magnetic_order": "none"}, "notes_on_the_results": {"notes": ["BoltzTraP2 interpolated the bands from 16754 irreducible k-points. The sums over the Fermi surface are at 300 K, without spin–orbit coupling. The plasma frequency is Drude's, unscreened. All electrons are taken to have one mean free path λ, which isn't calculated. Correlations that make electrons heavier are left out. The figures below failed a check, so they are only a guide, and aren't given as values.", "The plasma frequency is 0.91 eV in the ab plane and 0.42 along c, with a root mean square of 0.78. The root-mean-square velocity is 4.49 × 10⁵ m/s. On their own k-mesh, these sums have 0.017 states per eV and atom at the Fermi level.", "The resistivity times λ is 287 × 10⁻¹⁶ Ω m² in the ab plane and 1000 along c, with a harmonic mean of 377. A product of over 999 isn't given as a value, since it is only rough, and the k-mesh's noise can make it far too low.", "With under 0.02 states per eV and atom at the Fermi level the sums are unsure, since the k-meshes may miss or misjudge such small pockets of carriers.", "These figures aren't quite converged: between the two densest k-meshes that were used, the lowest, the middle and the highest plasma frequency differ by 0.00, 0.03 and 0.03 eV, and their root mean square by 3%.", "The remaining notes are on the crystal's structure and ground state.", "The ground state's bands, in r²SCAN, touch or overlap only slightly, and that functional can close a real gap."]}, "run_times": {"this_property": ["r²SCAN single point with band energies, 27 runs (15 atoms, 288 k-points): from 6 s (bands at 55 k-points) to 58 s (bands at 1,523 k-points) on 16 vCPUs (AMD EPYC), summing to 17 min.", "BoltzTraP2, band interpolation and Boltzmann transport, 5 runs (15 atoms, 2 bands): from 2 s (55 irreducible k-points) to 24 s (2,164 irreducible k-points) on 4 vCPUs (Intel Xeon), summing to 35 s.", "BoltzTraP2, band interpolation and Boltzmann transport, 2 runs (15 atoms, 2 bands): 2.0 min (5,438 irreducible k-points) and 26 min (16,754 irreducible k-points) on 32 vCPUs.", "Together these used 19 vCPU-hours."]}}